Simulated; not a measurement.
{"formula": "Y6Ir2Te3Se", "space_group": "C2/m", "property": "electric field gradients and quadrupole couplings", "method": {"name": "r²SCAN+rVV10", "program": "dft", "known_error": "These runs use's own PAW data, which differ from the ground state's."}, "notes": ["The gradients are for atoms at rest. Vzz is the tensor's principal value of largest size. A coupling is the size of eQVzz/h, for the isotope's tabulated quadrupole moment Q (Stone, IAEA, INDC(NDS)-0833, 2021). A site's number counts its element's sites in the structure's order.", "Spin–orbit coupling is left out, which can move the gradients at and beside Ir and Te. In our tests it moved some heavy elements' by next to nothing, and Bi's in Bi₂Se₃ by over half."], "caution": "Some of these results are doubtful; see the notes after them.", "values": {"sites": {"Y1": {"Vzz_1e21_V_per_m2": 4.74, "asymmetry": 0.42}, "Y2": {"Vzz_1e21_V_per_m2": -3.51, "asymmetry": 0.11}, "Y3": {"Vzz_1e21_V_per_m2": -4.5, "asymmetry": 0.03}, "Ir": {"Vzz_1e21_V_per_m2": 11.3, "asymmetry": 0.61, "Vzz_axis": "at 56° to its shortest bond (to Y)", "isotope": "191Ir", "quadrupole_coupling_size_MHz": 222, "highest_NQR_line_MHz": 118}, "Te1": {"Vzz_1e21_V_per_m2": 6.22, "asymmetry": 0.96}, "Te2": {"Vzz_1e21_V_per_m2": 6.93, "asymmetry": 0.49}, "Se": {"Vzz_1e21_V_per_m2": -2.6, "asymmetry": 0.28}}}, "structure": {"cell": {"a": 18.706, "b": 4.143, "c": 8.604, "beta": 106.21}, "sites": [["Y", "4i", 0.1683, 0, 0.6319], ["Y", "4i", 0.1746, 0, 0.0674], ["Y", "4i", 0.4816, 0, 0.252], ["Ir", "4i", 0.3306, 0, 0.1547], ["Te", "2a", 0, 0, 0], ["Te", "4i", 0.3409, 0, 0.6535], ["Se", "2c", 0, 0, 0.5]], "relaxed_in": "r²SCAN+rVV10", "starting_structure": "a calculated one from the Alexandria database"}, "ground_state": {"method": "r²SCAN+rVV10", "program": "dft", "energy_above_hull_meV_per_atom": 21, "magnetic_order": "none"}, "notes_on_the_results": {"notes": ["By Löwdin's projections in the DFT code, Ir's d orbitals hold 8.23 electrons, and dxy + dx²−y² − (dxz + dyz)/2 − dz² is −0.04, with z along the axis of Vzz. These counts move charge from anions to cations, so they compare only between sites with like neighbours, and to about 0.03 electron. A positive imbalance makes Vzz more positive, but uneven p orbitals, which aren't counted, often outweigh it.", "The gradient at Ir is less sure than the known error says.", "At Y1, Y2, Y3, Te1, Te2 and Se, a coarser mesh of k-points may change the gradient by up to a quarter, or by 0.04 × 10²¹ V/m² where it is small.", "Where the asymmetry is near 1, Vzz's sign and axis say little.", "The remaining notes are on the crystal's structure and ground state.", "Spin–orbit coupling takes the ground state's density of states at the Fermi level from 0.33 to 0.26 per eV per atom."]}, "run_times": {"this_property": ["r²SCAN+rVV10 single point with electric field gradients (12 atoms, 600 k-points): 4.3 min on 4 vCPUs (Intel Xeon).", "r²SCAN+rVV10 single point with electric field gradients on a coarser k-mesh as a check (12 atoms, 288 k-points): 1.9 min on 4 vCPUs (Intel Xeon).", "r²SCAN+rVV10 single point (12 atoms, 288 k-points): 36 s on 16 vCPUs (AMD EPYC).", "Together these used 34 vCPU-minutes."]}}